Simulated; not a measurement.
{"formula": "Ni0.5Mg1.5V2O7", "space_group": "P2_1/c", "property": "random alloy", "of": {"alloy": "(Ni1-xMgx)2V2O7", "x": 0.75}, "method": {"name": "r²SCAN+U (U = 2.4 eV on Ni and 1 eV on V) on a special quasirandom cell of 88 atoms, at 0 K and without the entropy of mixing; the gap is HSE06's without spin–orbit coupling, from that cell's highest filled level to its lowest empty one", "program": "The DFT code, and icet 4.0 for the arrangement", "known_error": "In our tests on 44 magnetic insulators of 3d metals, HSE06 missed the measured gap, mostly an edge of absorption, by 0.7 eV on average, and was usually too wide."}, "notes": ["The gap is that of one small arrangement, whose outermost levels may lie on a few atoms, so it can differ in a larger cell.", "In our tests two codes' mixing energies differed by up to 1.3 meV per atom, which here would be 0.04 eV in the interaction parameter.", "r²SCAN+U can choose the wrong magnetic order for an end member, or give one to a crystal that really has none.", "The cell holds only 4 Ni atoms, so it is a rough stand-in for a random alloy.", "The distances are means over each shared site's 6 nearest atoms.", "Ni is spread evenly over 2 kinds of site, though real atoms may prefer one.", "The formation energy is relative to hcp Mg, Ni's fitted energy, V's fitted energy and O₂'s fitted energy."], "values": {"band_gap_eV": 4.27, "mixing_energy_meV_per_atom": 0.1, "interaction_parameter_eV_per_shared_site": 0.004, "formation_energy_eV_per_atom": -2.515, "net_spin_moment_μB_per_atom": 0.0, "mean_sizes_of_spin_moments_in_atomic_spheres_μB": {"Ni": 1.69}, "density_g_per_cm3": 3.64, "volume_Å3_per_atom": 11.61, "volume_above_vegards_law_percent": -0.1, "mean_nearest_neighbour_distances_Å": {"Ni–O": 2.06, "Mg–O": 2.08}}, "structure": {"cell": {"a": 6.585, "b": 8.365, "c": 9.431, "beta": 100.47}, "sites": [[{"Ni": 0.25, "Mg": 0.75}, "4e", 0.1466, 0.1215, 0.4637], [{"Ni": 0.25, "Mg": 0.75}, "4e", 0.3061, 0.1113, 0.1805], ["V", "4e", 0.1935, 0.0197, 0.8139], ["V", "4e", 0.3603, 0.7415, 0.0311], ["O", "4e", 0.0283, 0.0799, 0.2474], ["O", "4e", 0.1485, 0.6213, 0.9949], ["O", "4e", 0.171, 0.131, 0.9597], ["O", "4e", 0.2532, 0.1407, 0.6835], ["O", "4e", 0.3219, 0.6271, 0.652], ["O", "4e", 0.3932, 0.6299, 0.3766], ["O", "4e", 0.4288, 0.1295, 0.3978]], "relaxed_in": "r²SCAN+U", "starting_structure": "one between the relaxed Ni2V2O7 and Mg2V2O7, both begun in the structure of Ni2V2O7, which is a measured one from the Crystallography Open Database"}, "ground_state": {"method": "r²SCAN+U", "program": "dft", "energy_above_hull_meV_per_atom": 0}, "notes_on_the_results": {"notes": ["The cell's spins were started in the antiferromagnetic order that was found for Ni2V2O7. No other start was tried, so a lower state may exist, and a real alloy's spins may be disordered. The mixing energy is taken from each end member's own lowest state, which for Mg2V2O7 has no moments.", "The search for the arrangement kept half of the Mg atoms on the sites of each direction of spin, as a random alloy has them on average. The cell is partly ordered, since its pairs' correlations miss a random alloy's by up to 0.75, so its mixing energy may differ from a random alloy's.", "The structure is the supercell's average, in Ni2V2O7's symmetry, and the atoms lie up to 0.04 Å from its sites. A learned potential took the relaxation's first steps, and DFT finished it."]}, "run_times": {"this_property": ["The learned potential PET-OMat, first guess at the structure, which DFT may not use, 2 runs (44 atoms): 14 to 20 s each on 4 vCPUs (AMD EPYC).", "r²SCAN+U single point, 3 runs (44 atoms, spin-polarised): from 74 s (24 k-points) to 4.3 min (72 k-points) on 4 vCPUs, summing to 8.6 min.", "r²SCAN+U single point, 57 runs: from 7 s (44 atoms, 24 k-points, light settings) to 11 min (88 atoms, 48 k-points, spin-polarised) on 16 vCPUs, summing to 37 min.", "r²SCAN+U relaxation, 2 runs (spin-polarised): 58 s (44 atoms, 24 k-points, 6 steps) and 4.0 min (88 atoms, 18 k-points, 5 steps) on 16 vCPUs (Intel Xeon).", "r²SCAN+U single point with band energies (44 atoms, 72 k-points, bands at 72 k-points, spin-polarised): 7 s on one H100 GPU.", "r²SCAN+U single point with band energies (44 atoms, 72 k-points, bands at 17 k-points, spin-polarised): 3.8 min on 4 vCPUs (AMD EPYC 9R45).", "r²SCAN+U single point with band energies, 3 runs (spin-polarised): from 63 s (44 atoms, 72 k-points, bands at 20 k-points) to 37 min (88 atoms, 48 k-points, bands at 29 k-points) on 16 vCPUs, summing to 48 min.", "r²SCAN+U single point, 2 runs (44 atoms): 18 s (72 k-points) and 19 s (24 k-points, spin-polarised) on 16 vCPUs (AMD EPYC).", "r²SCAN+U relaxation (44 atoms, 24 k-points, 6 steps): 25 s on 16 vCPUs (AMD EPYC).", "r²SCAN+U single point with band energies, 3 runs (44 atoms, 72 k-points): from 21 s (bands at 34 k-points) to 36 s (bands at 71 k-points) on 16 vCPUs (AMD EPYC), summing to 87 s.", "The learned potential PET-OMat, relaxations of the shaken end members, with the choice of their supercell (88 atoms): 72 s on 4 vCPUs (AMD EPYC).", "icet and the learned potential PET-OMat, search for a special quasirandom structure, and its relaxation to start DFT from, 2 runs (88 atoms): 76 to 82 s each on 4 vCPUs (AMD EPYC).", "HSE06 single point with band energies (88 atoms, 8 k-points, bands at 2 k-points, spin-polarised): 5.7 min on 32 vCPUs (Intel Xeon).", "Together these used 29 vCPU-hours and 7 s of an H100.", "Its runs, timed or not, include those on its pure end members."]}}